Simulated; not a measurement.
{"formula": "Ba2GaSbO", "space_group": "P2_1/m", "property": "orbital make-up of the electronic states", "method": {"name": "r²SCAN+rVV10, with Löwdin's projections of the states", "program": "our DFT code", "known_error": "In our tests on 61 crystals, our DFT code and VASP agreed within 0.05 eV on a centre and 1 point on a share nine times in ten, but another choice of orbitals often changes a share by 10 to 60% of itself, and typically moves a centre by 0.1 eV, or by 0.3 for an early metal's d and 0.7 for a metal's p."}, "notes": ["Our DFT code projects the states on free atoms' orbitals, made orthogonal by Löwdin's method, and our own script averages over energy, so counts and shares are approximate.", "A shell's centre is the mean energy of the middle 80% of its filled states, over all its element's atoms, and its marks are the means around their 10% and 90% points. Its count includes its share of the bonds, so a formally empty shell has one too.", "What a shell has below the lowest energy that is counted, as in the 2s bands of N, O and F, is left out, so its count can be short.", "Energies are from the valence-band top, and states are counted down to −12 eV, or −17 for Ba 5p, Ga 4s and Sb 5s. A shell may have gaps between its marks, so its centre is a mean and needn't be a level. Weight in a distant band can pull a mark far out, and the centre too.", "The shares of the highest filled and the lowest empty state are means over any states that are degenerate with them. Those within 0.3 eV can differ, since a flatter band nearby can outweigh that state.", "The rest of the states lies in shells that aren't named, such as most elements' outer s, or in no orbital, as between the atoms. Most metals' empty p shells aren't projected on, so their neighbours' counts and shares take in part of that weight.", "The empty d shell of Ba is projected on for the shares, and not for the counts.", "The d shell of Ba is wide enough to take in part of the neighbours' states, so its weight in the filled states can be too high.", "These states are calculated without spin–orbit coupling, which would split Ba 5p and Sb 5p."], "caution": "The crystal's structure or ground state is in some doubt; see the notes after the results.", "values": {"filled_shells": {"Ba 5p": {"electrons_per_atom": 5.9, "centre_eV": -13.68, "lower_mark_eV": -14.0, "upper_mark_eV": -13.0}, "Ga 4s": {"electrons_per_atom": 1.4, "centre_eV": -5.27, "lower_mark_eV": -8.2, "upper_mark_eV": -1.1}, "Ga 4p": {"electrons_per_atom": 1.8, "centre_eV": -2.62, "lower_mark_eV": -6.8, "upper_mark_eV": -0.7}, "Sb 5s": {"electrons_per_atom": 1.7, "centre_eV": -8.92, "lower_mark_eV": -9.5, "upper_mark_eV": -6.3}, "Sb 5p": {"electrons_per_atom": 4.3, "centre_eV": -1.92, "lower_mark_eV": -4.0, "upper_mark_eV": -0.9}, "O 2p": {"electrons_per_atom": 5.1, "centre_eV": -3.99, "lower_mark_eV": -5.9, "upper_mark_eV": -2.7}}, "shares_within_0.3_eV_of_the_valence_band_top_percent": {"Sb 5p": 42, "Ba 5d": 18, "Ga 4p": 15, "Ga 4s": 11, "O 2p": 5, "Sb 5s": 1, "the rest": 8}, "shares_within_0.3_eV_of_the_conduction_band_bottom_percent": {"Ba 5d": 42, "Ga 4p": 23, "Sb 5p": 8, "Sb 5s": 6, "Ga 4s": 5, "O 2p": 3, "the rest": 12}, "shares_of_the_highest_filled_state_percent": {"Sb 5p": 46, "Ga 4s": 16, "Ga 4p": 13, "Ba 5d": 11, "O 2p": 7, "Sb 5s": 1, "the rest": 7}, "shares_of_the_lowest_empty_state_percent": {"Ba 5d": 40, "Ga 4p": 28, "Sb 5s": 9, "Sb 5p": 3, "O 2p": 3, "Ga 4s": 3, "the rest": 14}}, "structure": {"cell": {"a": 6.807, "b": 4.539, "c": 9.98, "beta": 104.46}, "sites": [["Ba", "2e", 0.1864, 0.25, 0.4088], ["Ba", "2e", 0.7045, 0.25, 0.9135], ["Ga", "2e", 0.649, 0.25, 0.3235], ["Sb", "2e", 0.1736, 0.25, 0.7881], ["O", "2e", 0.3729, 0.25, 0.2205]], "relaxed_in": "r²SCAN+rVV10", "starting_structure": "a calculated one from the Alexandria database"}, "ground_state": {"method": "r²SCAN+rVV10", "program": "our DFT code", "energy_above_hull_meV_per_atom": 60, "magnetic_order": "none"}, "notes_on_the_results": {"notes": ["The highest energy at which Ba 5p holds most of the states is −13.10 eV, and the next band begins 3.55 eV above that.", "The remaining notes are on the crystal's structure and ground state.", "In r²SCAN+rVV10, a gap as narrow as this crystal's is often half the real one, or less."]}, "run_times": {"this_property": ["Our DFT code, r²SCAN+rVV10 single point with density of states, 2 runs (10 atoms, 105 k-points, 648-point k-mesh for the density of states): 29 to 37 s each on 16 vCPUs (AMD EPYC).", "Of these, the runs added for the analysis of the shells (methods run: r²SCAN+rVV10) used 7.7 vCPU-minutes.", "Of these, the runs added for the analysis of the band edges (methods run: r²SCAN+rVV10) used 9.9 vCPU-minutes.", "A calculation may also rest on runs that weren't added for it."]}}